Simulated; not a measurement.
{"formula": "SnSbTe4", "space_group": "C2/m", "property": "Mössbauer parameters", "of": {"nucleus": "121Sb"}, "method": {"name": "r²SCAN+rVV10", "program": "dft", "known_error": "In our tests its isomer shifts missed 16 measured ones by 0.5 mm/s on average, and its quadrupole couplings missed 83 measured ones of various elements, three of them Sb's, by 10% in the median."}, "notes": ["The parameters are for atoms at rest. Velocities are for the γ ray of 37.13 keV. The coupling is eQVzz, for the ground level's tabulated quadrupole moment Q of −543 mb (Stone, IAEA, INDC(NDS)-0833, 2021).", "The isomer shift is against InSb, from the density at the nucleus by a straight line that is fitted to the measured shifts of 16 sites. In our tests that line put InSb itself at +0.47 mm/s, and not at zero. How well it ranks similar crystals hasn't been tested.", "Spin–orbit coupling is left out, which can move the gradients at and beside Sn, Sb and Te. In our tests it moved some heavy elements' by next to nothing, and Bi's in Bi₂Se₃ by over half."], "values": {"sites": {"Sb": {"isomer_shift_mm_per_s": -4.31, "quadrupole_coupling_mm_per_s": -3.53, "Vzz_1e21_V_per_m2": 8.04, "asymmetry": 0.13, "Vzz_axis": "at 76° to its shortest bond (to Te)"}}}, "structure": {"cell": {"a": 13.318, "b": 4.318, "c": 7.209, "beta": 115.37}, "sites": [["Sn", "2a", 0, 0, 0], ["Sb", "2d", 0, 0.5, 0.5], ["Te", "4i", 0.1518, 0, 0.4685], ["Te", "4i", 0.3539, 0, 0.038]], "relaxed_in": "r²SCAN+rVV10", "starting_structure": "a calculated one from the Alexandria database"}, "ground_state": {"method": "r²SCAN+rVV10", "program": "dft", "energy_above_hull_meV_per_atom": 59, "magnetic_order": "none"}, "notes_on_the_results": {"notes": ["By Löwdin's projections, Sb's valence shell holds 1.85 s and 2.88 p electrons, of which the p orbital along the axis of Vzz holds 0.92 electrons, and the two across it 0.98 each on average. These counts move charge from anions to cations, so they compare only between sites with like neighbours, and to about 0.03 electron. In our tests an imbalance of under 0.2 electron followed the gradient poorly. In a few test crystals an s electron was worth about −19 mm/s of shift, and a p electron +1."]}, "run_times": {"this_property": ["r²SCAN+rVV10 single point with electric field gradients, 2 runs (6 atoms): 16 s (1,125 k-points) and 31 s (2,400 k-points) on 16 vCPUs (AMD EPYC).", "r²SCAN+rVV10 single point (6 atoms, 480 k-points): 16 s on 16 vCPUs (AMD EPYC).", "Together these used 17 vCPU-minutes."]}}